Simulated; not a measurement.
{"material": "amorphous SiO₂/largely crystalline HfO₂ with an oxide layer of 75% Nb and 25% La", "family": "dipole layers between amorphous silica and largely crystalline hafnia", "design": {"dopant": "Nb", "codopant": "La", "share": 25}, "added_cations_1e14_per_cm2": {"La": 1.81, "Nb": 5.44}, "method": "Learned potentials made this structure. NEP89 quenched the two films, and PET-MAD relaxed them, and then, with every mass set to 25 u, melted the middle of the stack at 5000 K, held it at 3200 K for 4.5 ps, cooled it to 1400 K in 9 ps and then to 100 K, and relaxed it. r²SCAN at 500 eV (PAW, Γ point, dipole correction) then relaxed it for up to 12 steps, towards 0.12 eV/Å. Atoms tagged 0 stayed where the potentials put them, and those tagged 2 moved as one body. The undoped stacks' and crystalline oxides' values were calculated beforehand in the DFT code, with the same PAW files. A threshold shift is the vacuum step of a blank, which is the same stack with a layer of HfO₂, less this stack's.", "check_against_measurements": "This method missed its check: for six elements, differences between mean shifts were 0.32 V off, where 0.25 was allowed and predicting no change gives 0.44. That supports a large change's direction, and not its size. The other quantities are unchecked. No measured shift was compared for Nb.", "limits": "There is no silicon channel, gate metal or fixed charge, and the layer was put at the interface by hand. The potentials have no explicit long-range electrostatics. PET-MAD's energies favour large dipoles more than r²SCAN's do, so it probably exaggerates differences between layers. The slab's free faces can set its gap. The melt's height is fixed by an assumed volume for each oxide, which the added thickness mostly repeats.", "note": "This is one small glass. Its step scatters from glass to glass by 0.6 to 1.2 V, depending on the layer, so only the mean of many is a prediction. A state's shares are as the DFT code divides it among the atoms, and another division would give other shares.", "zero_of_the_shifts": "The blank only adds HfO₂ to HfO₂, which should shift nothing, yet its vacuum step lies 0.26 ± 0.05 V from that of the stack with no layer, for an unknown cause. So the zero of these shifts is unsure by about that much, and those from the blank were mostly more negative than the measured ones. This layer's mean shift is negative from the blank and positive from the stack with no layer, so the calculation doesn't show which way it moves a threshold.", "threshold_shift_of_all_cells_V": {"mean": -0.256, "standard_error": 0.071, "cells": 127, "mean_from_the_stack_with_no_layer": 0.009}, "r2SCAN": {"vacuum_step_hafnia_less_silica_eV": -2.102, "slab_gap_eV": 3.001, "highest_filled_state_shares": {"O": 0.94, "Si": 0.03, "Hf": 0.0, "Nb": 0.0, "La": 0.03}, "lowest_empty_state_shares": {"O": 0.34, "Si": 0.0, "Hf": 0.07, "Nb": 0.6, "La": 0.0}, "threshold_shift_V": 0.872, "largest_force_left_eV_per_angstrom": 0.466, "dopants": {"La": {"effective_coordination_number": 6.01, "oxygen_bond_angstrom": 2.436, "share_of_its_oxygens_on_Si": 0.29, "share_of_its_oxygens_on_Hf": 0.57}, "Nb": {"effective_coordination_number": 4.36, "oxygen_bond_angstrom": 1.913, "share_of_its_oxygens_on_Si": 0.15, "share_of_its_oxygens_on_Hf": 0.62}}, "Si_O_Si_bridges": 45, "oxygens_on_one_Si": 6, "O_O_bonds": 0}, "structure_from_the_learned_potentials": {"cell_angstrom": [10.5, 10.5, 30.0], "elements": "O Si O O Si Si O O O O O Si O Si O Si O O Si O O O O Si Si O Si O Si O Si O O O Si Si O O Si O O O Si O Si O Si Si Si O O O Si Si O O O Si O O O O O O O Si O O O O O O O O O Hf Hf O O O O O O O O Hf O O O O O O O Hf O O O O O O Hf Hf O O O O Hf O Hf Hf O O O Hf Hf O O O O Hf O O O Hf O Hf O O O Hf Hf Hf O Hf O Hf O Hf Hf Hf Hf O O Hf O O O O O O O O Nb Nb Nb O O O O Nb O Nb O La La O Nb O O O", "tags": "10000011001001100010110110111100101010111001000100110000111000100000101021221112222212211222121221111221111112211112122111212222222222111122111111111111111111111111111111", "positions_angstrom": [[8.286, 9.509, 9.681], [5.124, 1.172, 6.305], [5.323, 3.706, 8.643], [8.865, 1.651, 6.008], [7.66, 2.62, 6.527], [10.136, 1.412, 6.978], [9.739, 10.429, 15.386], [3.933, 0.471, 10.498], [8.237, 4.099, 6.274], [4.528, 6.225, 8.649], [10.047, 9.439, 11.692], [8.641, 9.618, 8.135], [7.549, 8.554, 5.283], [1.531, 2.135, 13.104], [2.608, 2.897, 12.171], [0.167, 6.698, 8.669], [8.772, 8.165, 7.433], [3.753, 8.69, 9.11], [3.005, 10.06, 9.504], [9.89, 0.076, 7.856], [8.476, 4.234, 13.174], [5.48, 1.204, 12.733], [0.75, 8.021, 7.873], [9.683, 7.864, 11.521], [0.651, 10.495, 11.257], [2.434, 0.303, 8.169], [7.179, 8.725, 10.581], [8.043, 7.831, 11.583], [2.234, 4.072, 11.057], [3.486, 4.41, 10.118], [5.025, 7.752, 8.694], [9.002, 6.321, 5.465], [6.167, 1.769, 10.336], [10.246, 2.674, 8.007], [6.956, 1.241, 13.441], [6.013, 2.256, 8.84], [10.494, 1.141, 10.314], [3.163, 4.462, 7.246], [10.376, 2.633, 9.678], [1.651, 5.292, 11.862], [6.166, 9.768, 11.245], [3.552, 1.296, 5.925], [1.809, 5.321, 6.944], [1.345, 0.616, 12.601], [9.44, 5.14, 6.493], [1.423, 5.681, 8.496], [2.34, 0.419, 6.559], [9.038, 3.039, 12.22], [8.935, 7.883, 5.824], [7.305, 10.165, 7.41], [1.737, 9.673, 10.401], [9.216, 3.344, 10.618], [4.047, 4.688, 8.638], [1.264, 8.144, 6.324], [5.156, 1.198, 7.943], [0.493, 4.634, 6.223], [6.26, 7.759, 9.7], [5.368, 0.666, 11.21], [8.113, 1.74, 12.401], [9.471, 5.82, 7.97], [0.996, 1.225, 6.153], [10.416, 8.448, 5.42], [10.212, 7.15, 12.805], [2.024, 6.709, 6.077], [6.22, 2.295, 5.815], [6.49, 9.203, 6.362], [7.465, 2.416, 8.131], [5.609, 8.139, 7.218], [10.214, 7.189, 10.123], [2.268, 9.375, 6.036], [1.242, 3.376, 9.977], [5.518, 10.246, 5.628], [4.428, 5.017, 24.667], [3.018, 5.002, 20.757], [6.913, 10.266, 22.899], [8.388, 3.266, 24.286], [9.33, 6.774, 20.563], [4.105, 7.444, 16.18], [8.484, 6.192, 18.442], [1.663, 3.263, 22.9], [4.43, 8.515, 24.663], [6.91, 3.267, 22.903], [9.635, 3.275, 22.699], [4.431, 1.516, 24.664], [5.565, 3.241, 19.099], [5.798, 5.017, 23.194], [4.388, 10.268, 22.706], [8.208, 1.503, 20.944], [9.382, 2.285, 16.75], [1.663, 6.763, 22.902], [1.988, 1.511, 24.714], [9.683, 1.518, 24.652], [0.332, 1.514, 20.995], [0.549, 5.013, 23.185], [5.627, 10.443, 19.071], [7.242, 8.517, 24.714], [1.987, 5.011, 24.715], [0.42, 5.069, 17.538], [2.75, 10.357, 19.161], [5.495, 8.491, 21.03], [9.921, 0.372, 17.306], [0.552, 8.512, 23.183], [4.384, 6.768, 22.708], [5.553, 4.984, 21.004], [1.413, 8.106, 17.374], [6.92, 2.351, 14.634], [6.774, 1.572, 19.445], [0.244, 4.952, 21.047], [10.116, 7.018, 16.857], [0.553, 1.512, 23.182], [7.243, 1.515, 24.713], [5.642, 6.584, 18.957], [8.904, 7.465, 15.255], [9.352, 10.256, 20.594], [4.175, 3.321, 20.587], [1.988, 8.514, 24.714], [2.864, 6.484, 18.751], [6.912, 6.766, 22.904], [1.665, 10.264, 22.897], [1.45, 4.951, 19.39], [3.071, 8.372, 20.625], [3.016, 1.584, 20.844], [9.681, 5.018, 24.659], [9.338, 3.268, 20.682], [9.683, 8.514, 24.654], [8.389, 6.764, 24.287], [4.383, 3.271, 22.708], [9.636, 6.767, 22.698], [7.241, 5.016, 24.717], [3.133, 3.262, 24.292], [8.389, 10.264, 24.284], [5.8, 1.515, 23.192], [9.639, 10.267, 22.698], [3.135, 10.262, 24.29], [8.312, 8.521, 20.355], [6.81, 4.96, 19.143], [5.521, 1.525, 21.077], [4.308, 6.718, 20.506], [3.135, 6.762, 24.292], [5.801, 8.516, 23.192], [4.302, 10.16, 20.585], [8.113, 3.219, 19.008], [8.186, 5.059, 20.734], [1.55, 8.543, 19.347], [3.002, 4.606, 16.485], [7.412, 10.216, 13.777], [6.953, 9.476, 16.312], [0.366, 6.82, 19.309], [0.268, 8.625, 21.056], [4.146, 1.95, 16.54], [9.246, 4.891, 15.712], [7.264, 4.284, 16.995], [9.26, 3.958, 17.423], [8.309, 9.242, 15.159], [7.386, 4.208, 14.967], [0.322, 10.32, 19.129], [0.053, 2.846, 12.876], [1.908, 2.399, 14.679], [6.134, 5.283, 14.561], [2.634, 2.722, 16.465], [8.338, 0.382, 18.687], [1.683, 1.472, 19.473], [2.663, 3.166, 18.915], [6.944, 8.55, 18.367], [0.357, 5.349, 13.703], [1.34, 1.447, 17.447], [2.728, 6.574, 16.714], [1.196, 6.6, 15.514], [9.325, 8.828, 17.404], [0.124, 3.209, 19.12]]}, "structure_after_r2SCAN": {"cell_angstrom": [10.5, 10.5, 30.0], "elements": "O Si O O Si Si O O O O O Si O Si O Si O O Si O O O O Si Si O Si O Si O Si O O O Si Si O O Si O O O Si O Si O Si Si Si O O O Si Si O O O Si O O O O O O O Si O O O O O O O O O Hf Hf O O O O O O O O Hf O O O O O O O Hf O O O O O O Hf Hf O O O O Hf O Hf Hf O O O Hf Hf O O O O Hf O O O Hf O Hf O O O Hf Hf Hf O Hf O Hf O Hf Hf Hf Hf O O Hf O O O O O O O O Nb Nb Nb O O O O Nb O Nb O La La O Nb O O O", "tags": "10000011001001100010110110111100101010111001000100110000111000100000101021221112222212211222121221111221111112211112122111212222222222111122111111111111111111111111111111", "positions_angstrom": [[8.302, 9.493, 9.68], [5.124, 1.172, 6.305], [5.323, 3.706, 8.643], [8.865, 1.651, 6.008], [7.66, 2.62, 6.527], [10.136, 1.412, 6.978], [10.074, 9.486, 15.302], [3.902, 0.476, 10.517], [8.237, 4.099, 6.274], [4.528, 6.225, 8.649], [10.025, 9.454, 11.59], [8.641, 9.618, 8.135], [7.549, 8.554, 5.283], [1.538, 2.041, 13.061], [2.565, 2.868, 12.127], [0.167, 6.698, 8.669], [8.772, 8.165, 7.433], [3.753, 8.69, 9.11], [3.009, 10.056, 9.496], [9.89, 0.076, 7.856], [8.385, 3.956, 13.172], [5.597, 0.957, 12.773], [0.75, 8.021, 7.873], [9.641, 7.893, 11.498], [0.686, 10.459, 11.188], [2.434, 0.303, 8.169], [7.164, 8.685, 10.508], [8.009, 7.777, 11.515], [2.202, 4.104, 11.076], [3.446, 4.397, 10.107], [5.025, 7.752, 8.694], [9.002, 6.321, 5.465], [6.127, 1.777, 10.353], [10.246, 2.674, 8.007], [7.112, 0.823, 13.408], [6.013, 2.256, 8.84], [10.624, 1.15, 10.261], [3.163, 4.462, 7.246], [10.36, 2.636, 9.669], [1.644, 5.303, 11.948], [6.117, 9.71, 11.107], [3.552, 1.296, 5.925], [1.809, 5.321, 6.944], [1.37, 0.526, 12.549], [9.44, 5.14, 6.493], [1.423, 5.681, 8.496], [2.34, 0.419, 6.559], [9.013, 2.812, 12.203], [8.935, 7.883, 5.824], [7.305, 10.165, 7.41], [1.747, 9.592, 10.365], [9.128, 3.2, 10.618], [4.047, 4.688, 8.638], [1.264, 8.144, 6.324], [5.156, 1.198, 7.943], [0.493, 4.634, 6.223], [6.301, 7.68, 9.639], [5.364, 0.624, 11.198], [8.203, 1.439, 12.345], [9.471, 5.82, 7.97], [0.996, 1.225, 6.153], [10.416, 8.448, 5.42], [9.945, 7.381, 12.996], [2.024, 6.709, 6.077], [6.22, 2.295, 5.815], [6.49, 9.203, 6.362], [7.465, 2.416, 8.131], [5.609, 8.139, 7.218], [10.25, 7.117, 10.189], [2.268, 9.375, 6.036], [1.112, 3.535, 10.022], [5.518, 10.246, 5.628], [4.714, 4.202, 24.615], [3.325, 4.202, 20.681], [7.198, 9.451, 22.848], [8.673, 2.452, 24.234], [9.572, 6.002, 20.507], [4.334, 6.718, 16.13], [8.729, 5.499, 18.474], [1.949, 2.448, 22.849], [4.716, 7.7, 24.612], [7.196, 2.452, 22.852], [9.921, 2.46, 22.647], [4.717, 0.701, 24.612], [5.852, 2.431, 19.06], [6.084, 4.202, 23.142], [4.674, 9.453, 22.655], [8.503, 0.685, 20.885], [9.638, 1.426, 16.671], [1.949, 5.948, 22.851], [2.274, 0.696, 24.662], [9.968, 0.703, 24.601], [0.641, 0.705, 20.948], [0.835, 4.199, 23.134], [5.922, 9.627, 19.008], [7.528, 7.702, 24.663], [2.273, 4.196, 24.664], [0.643, 4.262, 17.529], [3.036, 9.528, 19.103], [5.774, 7.687, 20.998], [10.181, -0.52, 17.249], [0.838, 7.697, 23.132], [4.67, 5.954, 22.656], [5.842, 4.187, 20.956], [1.654, 7.352, 17.341], [7.123, 1.819, 14.692], [7.06, 0.764, 19.392], [0.568, 4.084, 20.999], [10.344, 6.245, 16.93], [0.839, 0.698, 23.131], [7.529, 0.7, 24.662], [5.935, 5.818, 18.916], [9.231, 6.68, 15.305], [9.625, 9.442, 20.54], [4.458, 2.503, 20.531], [2.274, 7.699, 24.662], [3.105, 5.819, 18.765], [7.198, 5.951, 22.852], [1.951, 9.449, 22.846], [1.749, 4.154, 19.342], [3.348, 7.594, 20.635], [3.321, 0.752, 20.79], [9.967, 4.204, 24.608], [9.642, 2.461, 20.626], [9.969, 7.7, 24.603], [8.674, 5.95, 24.236], [4.669, 2.457, 22.657], [9.921, 5.952, 22.647], [7.527, 4.201, 24.665], [3.419, 2.447, 24.241], [8.675, 9.45, 24.232], [6.086, 0.701, 23.14], [9.924, 9.452, 22.647], [3.421, 9.447, 24.238], [8.556, 7.743, 20.32], [7.09, 4.186, 19.116], [5.821, 0.709, 21.027], [4.596, 5.94, 20.455], [3.421, 5.947, 24.241], [6.087, 7.702, 23.14], [4.593, 9.355, 20.527], [8.405, 2.421, 18.962], [8.49, 4.248, 20.7], [1.844, 7.717, 19.328], [3.255, 3.904, 16.668], [7.658, 9.813, 13.642], [7.477, 8.604, 16.01], [0.643, 5.995, 19.31], [0.539, 7.831, 21.002], [4.239, 1.264, 16.246], [9.47, 4.094, 15.699], [7.524, 3.577, 17.06], [9.548, 3.088, 17.362], [8.664, 8.486, 14.673], [7.511, 3.672, 15.057], [0.606, 9.542, 19.081], [0.051, 2.749, 12.852], [1.931, 2.118, 14.644], [6.254, 4.796, 14.844], [2.764, 2.071, 16.406], [8.602, -0.408, 18.591], [1.964, 0.642, 19.41], [2.938, 2.34, 18.896], [7.27, 7.766, 18.182], [0.155, 5.296, 13.619], [1.605, 0.638, 17.383], [2.964, 5.859, 16.688], [1.422, 5.792, 15.495], [9.642, 7.993, 17.594], [0.406, 2.382, 19.048]]}, "run_times": ["melt and quench of 2 cells with the learned potential PET-MAD, 64 runs (170 atoms): 2,543 to 5,488 s each on 4 vCPUs (AMD EPYC, Intel Xeon).", "r²SCAN relaxation, 128 runs (170 atoms): 110 to 845 s each on 16 vCPUs (AMD EPYC, Intel Xeon).", "HSE06 single point, 4 runs (170 atoms): 463 to 545 s each on 16 vCPUs (AMD EPYC)."]}